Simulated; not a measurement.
{"formula": "Hf2ZrTaCo8", "space_group": "R3m", "property": "magnetic moments under pressure", "method": {"name": "r²SCAN, from cells of slightly less and more volume with the shape and atoms relaxed, at 0 K", "program": "dft", "known_error": "In our tests of r²SCAN on three strongly magnetic metals, the net moment's fall with pressure was within 12% of the measured one in two of them, but three times too small in YFe₂, and in 29 crystals whose d ln m/d ln V was 1 or more, another meta-GGA found no magnetic order in half, and typically differed by a factor of two in the rest."}, "notes": ["The values leave out spin–orbit coupling.", "The remaining notes are on the crystal's structure and ground state.", "r²SCAN puts the magnetic metals Cr, Fe and Co too low in energy beside many of their compounds, so one that has been made can seem unstable, most of all where that element is among its competing phases.", "r²SCAN can give a metal moments that are too large, or that the real one lacks, and can choose the wrong order."], "values": {"log_moment_slope_with_log_volume": 1.56, "hydrostatic_bulk_modulus_GPa": 191}, "structure": {"cell": {"a": 4.859, "c": 23.76}, "sites": [["Hf", "3a", 0, 0, 0], ["Hf", "3a", 0, 0, 0.377], ["Zr", "3a", 0, 0, 0.5036], ["Ta", "3a", 0, 0, 0.8754], ["Co", "3a", 0, 0, 0.1897], ["Co", "3a", 0, 0, 0.6894], ["Co", "9b", 0.1664, 0.8336, 0.773], ["Co", "9b", 0.1667, 0.8333, 0.2725]], "relaxed_in": "r²SCAN", "starting_structure": "a calculated one, made by putting other elements into a structure from the Materials Project or the Crystallography Open Database and relaxing it with the learned potential PET-OMat"}, "ground_state": {"method": "r²SCAN", "program": "dft", "energy_above_hull_meV_per_atom": 63, "magnetic_order": "ferromagnetic"}, "notes_on_the_results": {"notes": ["With 2% less and more volume (steps of 0.02 in ln V), and the shape and atoms relaxed, in the same magnetic order, the pressure changes by +3.99 and −3.65 GPa, which is a bulk modulus of 191 GPa. Each 1% of volume changes a by 0.34% and c by 0.32%.", "The integral of the spin density's size, which is 1.11 μB per atom, changes by −3.08% when squeezed and by +3.16% when stretched, so d ln m/d ln V is 1.56. The net moment changes by −0.080 and +0.081 μB per formula unit."]}, "run_times": {"this_property": ["r²SCAN relaxation in a fixed cell, 5 runs (12 atoms, 500 k-points, spin-polarised): from 72 s (3 steps) to 3.1 min (4 steps) on 16 vCPUs (Intel Xeon), summing to 10 min."]}}